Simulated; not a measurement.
{"formula": "CsPtSn2", "space_group": "Cmcm", "property": "plasma frequency and Fermi velocity", "method": {"name": "r²SCAN", "program": "The DFT code and BoltzTraP2 26.3.1", "known_error": "In our tests on 28 metals, its plasma frequencies missed the measured ones by 13% in the median and were mostly too high, most of all in the magnets Fe and FeSn, at 1.7 and 2.6 times the measured."}, "notes": ["BoltzTraP2 interpolated the bands from 1020 irreducible k-points. The sums over the Fermi surface are at 300 K, without spin–orbit coupling. The plasma frequency is Drude's, unscreened. All electrons are taken to have one mean free path λ, which isn't calculated. Correlations that make electrons heavier are left out."], "structure": {"cell": {"a": 4.394, "b": 14.678, "c": 7.796}, "sites": [["Cs", "4c", 0, 0.0374, 0.25], ["Pt", "4c", 0, 0.7723, 0.25], ["Sn", "8f", 0, 0.3214, 0.0527]], "relaxed_in": "r²SCAN", "starting_structure": "a calculated one from the Alexandria database"}, "values": {"plasma_frequency_eV": 3.3, "rms_fermi_velocity_1e5_m_per_s": 5.59, "resistivity_times_mean_free_path_1e-16_ohm_m2": 27.2, "lowest_plasma_frequency_eV": 1.56, "highest_plasma_frequency_eV": 4.07, "resistivity_times_mean_free_path_along_best_axis_1e-16_ohm_m2": 17.0, "resistivity_times_mean_free_path_along_worst_axis_1e-16_ohm_m2": 76.4}, "ground_state": {"method": "r²SCAN", "program": "dft", "energy_above_hull_meV_per_atom": 30, "magnetic_order": "none"}, "notes_on_the_results": {"notes": ["The plasma frequency is 4.07 eV along a, 3.69 along c and 1.56 along b, with a root mean square of 3.30. On their own k-mesh, these sums have 0.42 states per eV and atom at the Fermi level.", "The resistivity times λ is 17.0 × 10⁻¹⁶ Ω m² along a, 25.9 along c and 76.4 along b, with a harmonic mean of 27.2."]}, "run_times": {"this_property": ["r²SCAN single point with band energies (8 atoms, 192 k-points, bands at 66 k-points): 38 s on 4 vCPUs (Intel Xeon).", "r²SCAN single point with band energies, 6 runs (8 atoms, 192 k-points): from 8 s (bands at 320 k-points) to 32 s (bands at 1,020 k-points) on 16 vCPUs, summing to 1.7 min.", "BoltzTraP2, band interpolation and Boltzmann transport, 4 runs (8 atoms, 5 bands): from 3 s (66 irreducible k-points) to 6 s (1,020 irreducible k-points) on 4 vCPUs (Intel Xeon), summing to 15 s.", "Together these used 30 vCPU-minutes."]}}